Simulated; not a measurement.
{"formula": "WFe3", "space_group": "Immm", "property": "magnetocrystalline anisotropy and orbital moments", "method": {"name": "r²SCAN with spin–orbit coupling, in the projected form, by second variation, summed by tetrahedra", "program": "dft", "known_error": "On 20 ferromagnetic metals in our tests, given their measured structures and orders, it had the measured easy direction for 16 and the anisotropy constant within a factor of two for 10, but another order can reverse its sign. r²SCAN has no unique form for spins that can tilt. On 60 random magnets with small cells, in the DFT code but with smearing, older PAW data and coarser k-meshes, the spin–orbit part in its multicollinear form, which we trust less, differed from the projected form's by a median of 21%, and had the other sign for 6. In the projected form, second variation came within 10% of self-consistent runs for 56 of the 58 of those that had both."}, "notes": ["The anisotropy field is 2K/M, the magnetic hardness is √(K/μ₀M²), and the bound on the energy product is for a coercivity as large as that field.", "With so heavy an element, second variation can be a third off a self-consistent result.", "The anisotropy is for 0 K, and includes the dipolar energy. We haven't tested the orbital moments against measurements.", "An element's sites are numbered as they come in the structure.", "The remaining notes are on the crystal's structure and ground state.", "r²SCAN puts the magnetic metals Cr, Fe and Co too low in energy beside many of their compounds, so one that has been made can seem unstable, most of all where that element is among its competing phases.", "r²SCAN can give a metal moments that are too large, or that the real one lacks, and can choose the wrong order."], "structure": {"cell": {"a": 2.972, "b": 4.109, "c": 8.201}, "sites": [["W", "2a", 0, 0, 0], ["Fe", "2c", 0.5, 0.5, 0], ["Fe", "4j", 0.5, 0, 0.2544]], "relaxed_in": "r²SCAN", "starting_structure": "a calculated one from the Alexandria database"}, "values": {"anisotropy_constant_MJ_per_m3": 1.25, "anisotropy_energy_meV_per_magnetic_atom": 0.13, "easy_axis": "c", "hard_axis": "b", "direction_is_clear_of_the_k_point_error": true, "anisotropy_field_T": 2.2, "magnetic_hardness_parameter": 0.87, "bound_on_the_energy_product_kJ_per_m3": 410, "spin_magnetisation_T": 1.44, "orbital_moments_μB": {"spins along c": {"W": 0.053, "Fe1": 0.095, "Fe2": 0.059}, "spins along a": {"W": 0.011, "Fe1": 0.071, "Fe2": 0.072}}}, "ground_state": {"method": "r²SCAN", "program": "dft", "energy_above_hull_meV_per_atom": 126, "magnetic_order": "ferrimagnetic"}, "notes_on_the_results": {"notes": ["Spin–orbit coupling is added to the collinear state by second variation. In r²SCAN the spin moments within atomic spheres are W −0.51, Fe1 2.30, Fe2 2.47 μB. The magnetic atoms are taken to be those of Fe1 and Fe2.", "The easiest direction is c. Spins along a cost 0.131 meV per magnetic atom more, and along b, the hardest, 0.214. The barrier between the first two is K = 1.25 MJ/m³, to within about 0.12 from the k-points and how they are summed.", "In meV per magnetic atom, the energy along a less that along c is made of +0.158 from spin–orbit coupling in second variation with smearing, −0.013 from removing the smearing and −0.015 from the dipolar fields between the atoms (without a sample's shape). Half the change in each element's spin–orbit energy is W +0.381, Fe −0.172. That splits what two elements cause together equally between them, and would add up to the first part if second order were exact.", "Orbital moments are means over a site's atoms, projected on orthogonalised (Löwdin) atomic orbitals, in second variation, and positive where parallel to the atom's spin.", "The dipolar part is summed over the spin density of the run without spin–orbit coupling. It leaves out each atom's field on itself, taking an atom to be all the points that lie nearest to it. With touching spheres as the atoms, it would be −0.014 meV per magnetic atom, in place of −0.015.", "In its projected form, r²SCAN sees the spin density only along the direction that is being tested, so a tilt of the spins away from that direction has no exchange field.", "The finest k-mesh has 26,244 points. The directions' energies are summed on it by tetrahedra, which have no smearing but converge more slowly with the k-mesh. The density, the spin and orbital moments and the elements' shares have a Gaussian smearing of 0.1 eV. The PAW data and the cutoff, of 561 eV, are the defaults of the DFT code."]}, "run_times": {"this_property": ["r²SCAN single point (4 atoms, 972 k-points, spin-polarised): 30 s on 4 vCPUs (Intel Xeon).", "NumPy and SciPy, dipolar sum over the spin density: 3 s on 4 vCPUs (Intel Xeon).", "r²SCAN single point with force-theorem magnetic anisotropy, continued from the converged state, 2 runs (4 atoms, 972 k-points, spin-polarised): 4.4 min (7,776-point k-mesh for the non-self-consistent bands) and 11 min (26,244-point k-mesh for the non-self-consistent bands) on 4 vCPUs (Intel Xeon).", "Together these used 63 vCPU-minutes."]}}